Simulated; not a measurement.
{"step": "Al(CH3CH(CH2)CH3)3* + ZrI4* → Al(CH3CH(CH2)CH3)3I* + ZrI3*", "abbreviations": {"CH3CH(CH2)CH3": "isobutyl, C4H9"}, "face": "D0₂₃-ZrAl₃(110)", "about": "Part of a network of reactions for the thermal atomic layer deposition of ZrAl3 on itself. The slab was cut from the crystal at rev-vdW-DF2's lattice (a = 4.007, c = 17.296 Å), and is 8.6 Å thick, with its lowest 57% of atoms held and Al outermost. In rev-vdW-DF2 it had the lowest surface energy of 26 endings of 5 low-index faces that aren't polar, each in its smallest cell, at chemical potentials midway between those of the film's equilibria with its two neighbouring solids. In rev-vdW-DF2's tests of this slab with Cl, CO and an adatom, a finer k-mesh than the energies' moved an energy of adsorption by up to 0.03 eV (1.9%), a wider cell (where the site was the same) by 0.01 eV (0.7%), and more held layers by 0.05 eV (3.6%), where the percentages are of those energies' mean size. The film is taken to be this form of the crystal, though it may grow in another, or be amorphous.", "method": "Plane-wave PAW DFT in our DFT code. rev-vdW-DF2 made the structures and vibrations, from starts that learned potentials proposed, and r²SCAN+rVV10, optB88-vdW and RPBE are single points on those structures. optB88-vdW is close kin to rev-vdW-DF2, so their agreement shows little, and RPBE has no dispersion, so it binds large fragments too weakly. A star marks what is adsorbed. Each fragment is alone in its cell on a clean face, where a film that grows is crowded and rough. Energies are electronic, with no zero-point energy unless they say so. The slab is Al110Zr30, with its lowest 80 atoms held, in a cell of 2.45 nm² by 30 Å, with a dipole correction. Its k-mesh is 2×2 shifted for structures and 2×2 shifted for energies, which are extrapolated from a Gaussian smearing of 0.2 eV. Each energy had a search for lower electronic states. rev-vdW-DF2's also tested for a magnet, and the other methods have spin only where it found one. Wavenumbers are with the slab held still, so by the reduced mass the stretch of a bond to one of its atoms is too low, by up to about half where that atom is much the lighter. Reactants and products are each at their lowest found, and apart, from runs that aren't among those timed here. For a metal complex that any cycle doses, a whole silane, H2, O2, O3 and N2O, that is only among the forms in which it lands from the gas. Atoms count as bonded within 1.22 times the sum of their covalent radii plus 0.1 Å, and hollows of different stacking aren't told apart.", "search": "The learned potential PET-MAD began 36 scans and 80 guesses with the bonds half made, and refined the lowest, which it also tried at 24 other places. Another learned potential climbed from 32 copies of the lowest tops. DFT tried 3 of the lowest paths, and a lower one may exist. Moves between sites and conformers are taken to be faster than the step. One calculator jumped between all these structures, which is the likely cause of any warning on its trajectory's energy.", "known_errors": ["Against 15 barriers of small molecules on Ru, Rh, Ir and NiAl, derived from measurements (three are those of functionals that match molecular beams, one of them RPBE), the mean absolute error was 0.41 eV (46% of the mean size) in rev-vdW-DF2, 0.50 (55%) in r²SCAN+rVV10, 0.35 (39%) in optB88-vdW and 0.16 (18%) in RPBE. On average rev-vdW-DF2 put the 7 from the gas 0.56 eV (77%) too low, the 5 splittings on the surface 0.29 eV (31%) too low and the 3 recombinations 0.28 eV (22%) too high. In rev-vdW-DF2, 29 differences between them of over 0.2 eV (0.87 on average) were 58% off, and 86% had the right sign. So rev-vdW-DF2 missed our pass mark (0.2 eV and 25%, with differences under 50% off and 85% right in sign). RPBE met it. Trends between faces are barely tested. No measured case had a halogen, a precursor or a large ligand, or was on Mo or a silicide.", "In all 26 whole reactions that were checked against tabulated enthalpies (of metal halides, carbonyls and RuO₄), all four methods put the way from the gaseous precursor to the film too far uphill, by a mean 1.6 to 1.9 eV a molecule (47% to 57% of the mean size). Their spread doesn't show this error, and how it's shared among the steps is unknown.", "A random 162 steps were searched again on PET-MAD alone, about three times as hard and from another seed. In rev-vdW-DF2 its top was over 0.1 eV lower (about 14% of a typical barrier) in 24, and that much higher in 11. Only 10 of the lower ones were converged saddles that lead to the products, and those were at most 0.5 eV lower.", "As a test of the program alone, VASP made r²SCAN+rVV10 single points on the same structures for 1099 steps of smaller fragments without spin. Its barriers differed from our DFT code's by a mean 0.004 eV (0.6% of their mean size), and by at most 0.03."], "outcome": "On the lowest proposed path DFT couldn't converge this step's saddle, so the barrier is only an estimate, which may be too high or too low. The top is no stationary point: DFT relaxed it with its reacting coordinates held where PET-MAD's path was highest, and with springs on any other bond within the adsorbate that was about to part. ", "in_rev-vdW-DF2": {"apart": {"ZrI4*": "Zr to 4 Al and 1 Zr; I to 1 Al (×4)", "Al(CH3CH(CH2)CH3)3I*": "I to 2 Al", "ZrI3*": "Zr to 5 Al; I to 1 Al (×3)"}, "at_the_top": {"bonds_to_the_slab_Å": {"Zr41–Al(s)": [2.83, 2.85, 2.94, 3.1, 3.19], "I42–Al(s)": [2.84], "I43–Al(s)": [2.81, 2.97], "I44–Al(s)": [3.01], "I45–Al(s)": [2.85]}, "own_bonds_Å": {"Al1–C2": 1.99, "C2–C5": 1.54, "C5–C7": 1.53, "C5–C11": 1.53, "Al1–C15": 2.0, "C15–C18": 1.54, "C18–C20": 1.53, "C18–C24": 1.53, "Al1–C28": 2.01, "C28–C31": 1.53, "C31–C33": 1.53, "C31–C37": 1.53, "Zr41–I42": 2.91, "Zr41–I44": 2.83, "Zr41–I45": 2.94}, "bader_charge_e": -1.34, "bader_charges_e": {"Al1": 2.17, "C2": -0.67, "C5": 0.09, "C7": 0.03, "C11": 0.02, "C15": -0.67, "C18": 0.08, "C20": 0.01, "C24": 0.02, "C28": -0.69, "C31": 0.09, "C33": 0.01, "C37": 0.02, "Zr41": 1.28, "I42": -0.61, "I43": -0.66, "I44": -0.55, "I45": -0.6}, "work_function_eV": {"clean": 4.21, "with_it": 4.51}, "largest_move_of_a_slab_atom_Å": 0.27}}, "notes": ["Al(CH3CH(CH2)CH3)3* has no energy, as it relaxed to Al(CH3CH(CH2)CH3)* + 2 CH3CH(CH2)CH3*.", "Whatever has over nine atoms other than H is in a wider cell than the rest. Each energy is taken against its own cell's clean slab."], "run_times": ["a search for a fragment's poses with the learned potential PET-MAD (180 atoms): 4,006 s on 16 vCPUs (Intel Xeon).", "a search for a step's saddles with the learned potential PET-MAD (185 atoms): 7,037 s on 16 vCPUs (AMD EPYC).", "rev-vdW-DF2 search for a saddle and its ends in our DFT code, with the learned potential PET-MAD choosing the steps (185 atoms): 6,611 s on 16 vCPUs (AMD EPYC).", "rev-vdW-DF2 relaxation of a slab in our DFT code (140 atoms): 65 s on 16 vCPUs (AMD EPYC).", "rev-vdW-DF2 single point on a slab in our DFT code, with a search for lower electronic states, 3 runs (140 to 185 atoms): 97 to 773 s each on 16 vCPUs (AMD EPYC, Intel Xeon).", "r²SCAN+rVV10 single point on a slab in our DFT code, with a search for lower electronic states, 2 runs (140 to 185 atoms): 175 to 240 s each on 16 vCPUs (AMD EPYC).", "optB88-vdW single point on a slab in our DFT code, with a search for lower electronic states, 2 runs (140 to 185 atoms): 56 to 85 s each on 16 vCPUs (AMD EPYC).", "RPBE single point on a slab in our DFT code, with a search for lower electronic states, 2 runs (140 to 185 atoms): 41 to 57 s each on 16 vCPUs (AMD EPYC).", "searches for saddles and their ends with a learned potential, and not DFT (185 atoms): 43 s on one shared H100.", "rev-vdW-DF2 force constants of an adsorbate by finite differences in our DFT code, 8 runs (185 atoms): 1,121 to 2,016 s each on 16 vCPUs (AMD EPYC, Intel Xeon)."]}